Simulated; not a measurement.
{"formula": "TmPt2Sn", "space_group": "P6_3/mmc", "property": "electron–phonon coupling and superconductivity", "method": {"name": "Harmonic phonons and their coupling to the electrons by linear response in r²SCAN, without spin–orbit coupling, and then the isotropic Eliashberg equations, with an assumed μ* of 0.13, the conventional value (arXiv:cond-mat/9604124), which we take at the phonons' root mean square energy", "program": "our DFT code", "known_error": "In our tests on 39 superconductors it gave 0.3 to 5.5 times the measured transition temperature, and typically 1.3 times, on 20 its λ was typically 1.5 times the value inferred from experiment, and a few metals that hardly superconduct, or don't, got transitions of up to 12 K, but no crystal in those tests has 4f moments."}, "notes": ["The mesh of phonons stands for a supercell 13 Å wide. The electrons' smearing of 0.4 eV, with which the phonons were calculated, can hide a weak charge-density wave. For the sums over the Fermi surface, the phonons and their coupling were interpolated onto a much denser mesh.", "With an eighth of the points on the mesh for the Fermi surface, λ comes out within 1%. The full mesh's density of states is within 3% of the converged one. The phonons' own mesh wasn't refined. At q = (0.5, 0, 0) and q = (0.5, 0, 0.5) in the reciprocal axes of the cell that is given, where a distortion would double the primitive cell, the phonons are merely interpolated, so an instability there could be missed.", "The 4f moments of Tm, which would break the pairs and could remove any transition, are left out. Spin–orbit coupling is left out, which may matter with Pt.", "A transition temperature of zero means that none was found down to 0.1 K.", "The remaining notes are on the crystal's structure and ground state.", "Tm is calculated as trivalent, with its 4f electrons held in the core, so their moment and levels are left out. Its PAW file is pslibrary's, regenerated with an added f projector that was set by agreement with VASP.", "The ground state's values with spin–orbit coupling are our DFT code's without it, plus the changes that VASP finds in r²SCAN, since our DFT code can't add it with our PAW files that hold 4f electrons in the core."], "caution": "The crystal's structure or ground state is in some doubt; see the notes after the results.", "structure": {"cell": {"a": 4.499, "c": 8.968}, "sites": [["Tm", "2c", "1/3", "2/3", 0.25], ["Pt", "4f", "1/3", "2/3", 0.5898], ["Sn", "2a", 0, 0, 0]], "relaxed_in": "r²SCAN", "starting_structure": "a calculated one from the Open Quantum Materials Database"}, "values": {"electron_phonon_coupling_lambda": 0.32, "lambda_by_the_element_that_moves": {"Tm": 0.08, "Pt": 0.17, "Sn": 0.07}, "three_lowest_branches_share_of_lambda_percent": 16, "most_strongly_coupled_share_of_the_zone_that_gives_half_of_lambda_percent": 44, "superconducting_temperature_without_4f_moments_K": 0.0, "superconducting_temperature_at_other_mu_star_without_4f_moments_K": {"0.10": 0, "0.16": 0}, "superconducting_temperature_anisotropic_without_4f_moments_K": 0.0, "sommerfeld_coefficient_with_phonon_enhancement_mJ_per_K2_per_mol_of_formula_units": 5.1, "states_of_both_spins_at_fermi_level_per_eV_per_atom": 0.41, "plasma_energy_eV": 4.9, "root_mean_square_fermi_speed_1e6_m_per_s": 0.66, "coupling_weighted_logarithmic_mean_phonon_energy_meV": 11, "coupling_weighted_root_mean_square_phonon_energy_meV": 13, "lambda_times_mean_square_phonon_energy_meV2": 52, "phonon_energy_below_which_half_of_lambda_lies_meV": 12, "highest_phonon_energy_meV": 24}, "ground_state": {"method": "r²SCAN", "program": "our DFT code", "energy_above_hull_meV_per_atom": 0, "magnetic_order_without_4f_moments": "none"}, "notes_on_the_results": {"notes": ["The remaining notes are on the crystal's structure and ground state.", "Learned potentials relaxed some other structures of this formula and put them higher, and DFT didn't calculate them, so one may still be lower."]}, "run_times": {"this_property": ["Our DFT code, r²SCAN single point, 2 runs (8 atoms): 12 s (75 k-points) and 23 s (726 k-points) on 4 vCPUs (Intel Xeon).", "Our DFT code, r²SCAN relaxation (8 atoms, 405 k-points, 3 steps): 22 s on 4 vCPUs (Intel Xeon).", "Our DFT code, r²SCAN DFPT electron–phonon coupling with its ground state, Boltzmann resistivity and Eliashberg equations (8 atoms, 144 k-points, 18-point q-mesh, 3,888-point fine k- and q-mesh): 5.7 min on 60 vCPUs (Intel Xeon).", "Together these used 5.8 vCPU-hours."]}}